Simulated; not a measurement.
{"formula": "CrFe14Ga", "space_group": "Cmmm", "property": "electric field gradients and quadrupole couplings", "method": {"name": "r²SCAN", "program": "dft", "known_error": "In our tests on 74 crystals, none a known magnet or with a U, 83 quadrupole couplings lay typically 10% from the measured ones, but small ones can be far off, and in four salts with nearly degenerate d orbitals Fe's Mössbauer splittings were mostly 1.6 to 3 times too large."}, "notes": ["The gradients are for atoms at rest. Vzz is the tensor's principal value of largest size. A coupling is the size of eQVzz/h, for the isotope's tabulated quadrupole moment Q (Stone, IAEA, INDC(NDS)-0833, 2021). A site's number counts its element's sites in the structure's order.", "The gradients are those of the magnetic state, whose order, uneven filling of the orbitals or slight distortion can give a site a gradient or an asymmetry that the structure's symmetry forbids. Where it makes a site's atoms differ, the largest is given. An NQR line leaves out the hyperfine field of that order, which would split it.", "The remaining notes are on the crystal's structure and ground state.", "r²SCAN puts the magnetic metals Cr, Fe and Co too low in energy beside many of their compounds, so one that has been made can seem unstable, most of all where that element is among its competing phases.", "r²SCAN can give a metal moments that are too large, or that the real one lacks, and can choose the wrong order."], "caution": "Some of these results are doubtful; see the notes after them.", "structure": {"cell": {"a": 5.847, "b": 8.085, "c": 8.073}, "sites": [["Cr", "2a", 0, 0, 0], ["Fe", "2c", 0.5, 0, 0.5], ["Fe", "2d", 0, 0, 0.5], ["Fe", "4e", 0.25, 0.25, 0], ["Fe", "4f", 0.25, 0.25, 0.5], ["Fe", "8n", 0, 0.2523, 0.2482], ["Fe", "8o", 0.2481, 0, 0.2554], ["Ga", "2b", 0.5, 0, 0]], "relaxed_in": "r²SCAN", "starting_structure": "a calculated one from the Alexandria database"}, "values": {"sites": {"Cr": {"Vzz_1e21_V_per_m2": 1.61, "asymmetry": 0.92, "isotope": "53Cr", "quadrupole_coupling_size_MHz": 5.85, "highest_NQR_line_MHz": 3.31}, "Fe1": {"Vzz_1e21_V_per_m2": null}, "Fe2": {"Vzz_1e21_V_per_m2": -0.63, "asymmetry": 0.4}, "Fe3": {"Vzz_1e21_V_per_m2": 6.21, "asymmetry": 0.92}, "Fe4": {"Vzz_1e21_V_per_m2": 1.01, "asymmetry": 0.7}, "Fe5": {"Vzz_1e21_V_per_m2": -2.01, "asymmetry": 0.47}, "Fe6": {"Vzz_1e21_V_per_m2": -2.78, "asymmetry": 1.0}, "Ga": {"Vzz_1e21_V_per_m2": 1.72, "asymmetry": 0.88, "Vzz_axis": "along a", "isotope": "69Ga", "quadrupole_coupling_size_MHz": 7.11, "highest_NQR_line_MHz": 3.99}}}, "ground_state": {"method": "r²SCAN", "program": "dft", "energy_above_hull_meV_per_atom": 29, "magnetic_order": "ferrimagnetic"}, "notes_on_the_results": {"notes": ["In 10²¹ V/m², Vzz comes out as +0.15 (asymmetry 0.90) at Fe1. That isn't given as a value, since it changes much with the k-points.", "By Löwdin's projections, Ga's p orbital along the axis of Vzz holds 1.01 electrons, and the two across it 1.04 each on average. These counts move charge from anions to cations, so they compare only between sites with like neighbours, and to about 0.03 electron. In our tests an imbalance of under 0.2 electron followed the gradient poorly.", "At Cr, Fe2, Fe3, Fe4, Fe5 and Fe6, a coarser mesh of k-points may change the gradient by up to a quarter, or by 0.04 × 10²¹ V/m² where it is small.", "Where the asymmetry is near 1, Vzz's sign and axis say little."]}, "run_times": {"this_property": ["r²SCAN single point with electric field gradients, 2 runs (16 atoms, spin-polarised): 44 s (500 k-points) and 84 s (968 k-points) on 16 vCPUs (AMD EPYC).", "r²SCAN single point (16 atoms, 1,152 k-points, spin-polarised): 4.3 min on 16 vCPUs (Intel Xeon).", "Together these used 1.7 vCPU-hours."]}}